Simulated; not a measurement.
{"formula": "Ga4Al3", "space_group": "C2/m", "property": "plasma frequency and Fermi velocity", "method": {"name": "r²SCAN", "program": "The DFT code and BoltzTraP2 26.3.1", "known_error": "In our tests on 28 metals, its plasma frequencies missed the measured ones by 13% in the median and were mostly too high, most of all in the magnets Fe and FeSn, at 1.7 and 2.6 times the measured."}, "notes": ["BoltzTraP2 interpolated the bands from 3554 irreducible k-points. The sums over the Fermi surface are at 300 K, without spin–orbit coupling. The plasma frequency is Drude's, unscreened. All electrons are taken to have one mean free path λ, which isn't calculated. Correlations that make electrons heavier are left out."], "structure": {"cell": {"a": 13.185, "b": 2.956, "c": 7.243, "beta": 119.8}, "sites": [["Ga", "4i", 0.0682, 0, 0.42], ["Ga", "4i", 0.3582, 0, 0.0919], ["Al", "2a", 0, 0, 0], ["Al", "4i", 0.2387, 0, 0.3092]], "relaxed_in": "r²SCAN", "starting_structure": "a calculated one from the Alexandria database"}, "values": {"plasma_frequency_eV": 9.19, "rms_fermi_velocity_1e5_m_per_s": 12.6, "resistivity_times_mean_free_path_1e-16_ohm_m2": 7.81, "lowest_plasma_frequency_eV": 8.59, "highest_plasma_frequency_eV": 9.68, "resistivity_times_mean_free_path_along_best_axis_1e-16_ohm_m2": 7.33, "resistivity_times_mean_free_path_along_worst_axis_1e-16_ohm_m2": 8.43}, "ground_state": {"method": "r²SCAN", "program": "dft", "energy_above_hull_meV_per_atom": 117, "magnetic_order": "none"}, "notes_on_the_results": {"notes": ["The plasma frequency is 9.68 eV at 14° from c, 9.26 at 14° from the normal to the bc plane and 8.59 along b, with a root mean square of 9.19. On their own k-mesh, these sums have 0.36 states per eV and atom at the Fermi level.", "The resistivity times λ is 7.33 × 10⁻¹⁶ Ω m² at 8° from the normal to the ab plane, 7.73 at 8° from a and 8.43 along b, with a harmonic mean of 7.81."]}, "run_times": {"this_property": ["r²SCAN single point with band energies, 8 runs (7 atoms, 360 k-points): from 6 s (bands at 180 k-points) to 16 s (bands at 1,777 k-points) on 16 vCPUs (AMD EPYC), summing to 94 s.", "BoltzTraP2, band interpolation and Boltzmann transport, 3 runs (7 atoms, 7 bands): from 11 s (180 irreducible k-points) to 22 s (1,224 irreducible k-points) on 4 vCPUs (AMD EPYC), summing to 44 s.", "BoltzTraP2, band interpolation and Boltzmann transport (7 atoms, 7 bands, 3,554 irreducible k-points): 57 s on 32 vCPUs (AMD EPYC).", "Together these used 58 vCPU-minutes."]}}